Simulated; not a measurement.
{"formula": "Ta2CoAs", "space_group": "Amm2", "property": "magnetic ground state among collinear orders", "method": {"name": "r²SCAN", "program": "dft", "known_error": "On metals of V to Ni other than oxides and halides in our tests, it told rightly whether a magnet has a net moment or is an antiferromagnet in 82 of 96, made strong magnets' net moments 14% too large on average, and gave moments to 13 of 22 that have no magnetic order. Its competing phases and elements may have used any of our builds. Put on one zero, their energies agreed within 0.13 meV per atom in nine of ten, but about one magnetic run in fifty ended in another state."}, "notes": ["The moments are spins alone, and a site's is that within a sphere whose radius is about 0.4 of its atom's shortest bond.", "A label such as Ta1 counts that element's sites, in the structure's order.", "The values with spin–orbit coupling rest on a further run, with no atom moved and the spins started along c. All the others leave it out.", "r²SCAN puts the magnetic metals Cr, Fe and Co too low in energy beside many of their compounds, so one that has been made can seem unstable, most of all where that element is among its competing phases.", "Plain r²SCAN's moments in the antiferromagnetic metals that we tested were about right where the measured ones are large, but 1 to 2 μB too high where those are about 2 μB or less. Plain r²SCAN also gives moments, small or large, to many metals that have no magnetic order."], "caution": "Some of these results are doubtful; see the notes after them.", "values": {"magnetic_order": "antiferromagnetic", "kind_of_order_is_decided_in_this_method": true, "net_moment_μB_per_formula_unit": 0.0, "site_moments_μB": {"Ta1": [0.04, -0.04], "Co": [1.06, -1.06]}, "with_spin_orbit": {"sizes_of_spin_moments_μB": {"Co": 1.07}}, "without_it_on_the_same_k_points": {"sizes_of_spin_moments_μB": {"Co": 1.07}}, "list_of_orders": [{"order": "the ground state's order (spins opposed in none of the Co–Co pairs at 3.28 Å, all at 3.67 Å and none at 5.30 Å)", "energy_meV_per_magnetic_atom": -15.2}, {"order": "spins opposed in none of the Co–Co pairs at 3.28 Å, all at 3.67 Å and all at 5.30 Å", "energy_meV_per_magnetic_atom": -13.1}, {"order": "spins opposed in none of the Co–Co pairs at 3.28 Å, all at 3.67 Å and half at 5.30 Å", "energy_meV_per_magnetic_atom": -12.5}, {"order": "parallel spins", "energy_meV_per_magnetic_atom": 0}, {"order": "spins opposed in all of the Co–Co pairs at 3.28 Å, all at 3.67 Å and half at 5.30 Å", "energy_meV_per_magnetic_atom": 32}]}, "structure": {"cell": {"a": 3.681, "b": 3.288, "c": 10.042}, "sites": [["Ta", "2a", 0, 0, 0], ["Ta", "2b", 0.5, 0, 0.3282], ["Co", "2a", 0, 0, 0.737], ["As", "2b", 0.5, 0, 0.5971]], "relaxed_in": "r²SCAN", "starting_structure": "a calculated one from the Alexandria database"}, "ground_state": {"method": "r²SCAN", "program": "dft", "energy_above_hull_meV_per_atom": 112}, "notes_on_the_results": {"notes": ["By their coarse meshes of k-points, the list's energies can be several meV off.", "Spins are parallel out to 3.29 Å, and opposed in all of the Co–Co pairs at 3.68 Å and in all at 4.94 Å. The spins form alternating (100) layers, 3.7 Å apart.", "This is the lowest state found from 11 collinear starts. The list's distances and energies, per Co, are from rougher runs with fewer k-points, on the structure relaxed from parallel spins. With the two compared states relaxed and with the full k-points, this state lies 18.8 meV per Co below parallel spins. The list leaves out further states, from +2.6 up."]}}